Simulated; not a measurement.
{"formula": "GdPdCd", "space_group": "P-62m", "property": "magnetic ground state among collinear orders", "method": {"name": "r²SCAN", "program": "dft", "known_error": "On compounds whose moments are Gd's in our tests, it told rightly whether a magnet has a net moment or is an antiferromagnet in 74 of 88, and gave a net moment to 14 of the 68 antiferromagnets. Its competing phases and elements may have used one too. Put on one zero, their energies agreed within 0.13 meV per atom in nine of ten, but about one magnetic run in fifty ended in another state."}, "notes": ["The moments are spins alone, and a site's is that within a sphere whose radius is about 0.4 of its atom's shortest bond.", "The polarisation is averaged over about 0.1 eV.", "r²SCAN can choose the wrong magnetic order in a metal."], "caution": "Some of these results are doubtful; see the notes after them.", "structure": {"cell": {"a": 7.605, "c": 3.949}, "sites": [["Gd", "3f", 0.4065, 0, 0], ["Pd", "1a", 0, 0, 0], ["Pd", "2d", "1/3", "2/3", 0.5], ["Cd", "3g", 0.7452, 0, 0.5]], "relaxed_in": "r²SCAN", "starting_structure": "a measured one from the Crystallography Open Database"}, "values": {"magnetic_order": "ferromagnetic", "kind_of_order_is_decided_in_this_method": false, "net_moment_μB_per_formula_unit": 7.51, "magnetisation_T": 1.33, "site_moments_μB": {"Gd": 7.16}, "spin_polarisation_at_fermi_level_percent": 18, "list_of_orders": [{"order": "parallel spins", "energy_meV_per_magnetic_atom": 0}, {"order": "spins opposed in all of the Gd–Gd pairs at 3.95 Å, 2/3 at 4.00 Å and 2/3 at 5.35 Å", "energy_meV_per_magnetic_atom": 3.4}, {"order": "spins opposed in all of the Gd–Gd pairs at 3.95 Å, 2/3 at 4.00 Å and none at 5.35 Å", "energy_meV_per_magnetic_atom": 7.3}, {"order": "spins opposed in none of the Gd–Gd pairs at 3.95 Å, 2/3 at 4.00 Å and none at 5.35 Å", "energy_meV_per_magnetic_atom": 9.9}]}, "measured": ["The measured magnetic order is ferromagnetic, at 4.2 K, by magnetisation measurements (Hoffmann, Pöttgen and co-authors, Solid State Sciences).", "The measured net moment is 7.3 ± 0.1 μB per formula unit, in a field of 5 T, at 4.2 K, by magnetisation measurements (Hoffmann, Pöttgen and co-authors, Solid State Sciences).", "A real order can be non-collinear, or repeat over a longer distance than any of the few arrangements that are calculated.", "A measured moment includes the orbital part, which a calculation without spin–orbit coupling leaves out.", "Measured: net moment 2.43 μB/atom (give or take 0.1, in a field of 5 T, at 4.2 K, by magnetisation measurements).", "Measured: saturation moment per atom 2.433 μB (4.2 K, magnetization at 5 T)."], "ground_state": {"method": "r²SCAN", "program": "dft", "energy_above_hull_meV_per_atom": 0}, "notes_on_the_results": {"notes": ["By their coarse meshes of k-points, the list's energies can be several meV off.", "The magnetic order is undecided, since the lowest states are too close to rank with confidence. One of them has opposed spins and no net moment, and the values are for another.", "This is the lowest state found from eight collinear starts. The list's distances and energies, per Gd, are from rougher runs with fewer k-points, on the structure relaxed from parallel spins. With the two compared states relaxed and with the full k-points, the best other state lies 2.4 meV per Gd higher. The list leaves out further states, from +10.8 up."]}}